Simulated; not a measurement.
{"formula": "Cd4TeSe3", "space_group": "R3m", "property": "point defect", "of": {"defect": "Li on Cd's site", "site": ["Cd", "3a", 0, 0, 0.747]}, "method": {"name": "DD-RSH-CAM supercell at one k-point, with the atoms held where r²SCAN+rVV10 left them after a search in PBEsol, and corrected for its size", "program": "VASP 6.6.1, with our DFT code for the band gap and the permittivities, and pydefect 0.10.1 for the correction", "known_error": "Four deep acceptors' levels were 0.4 to 1.2 eV deeper than measured."}, "notes": ["Those differ slightly, which adds to the error of any difference between the runs, and can by itself fail a check.", "Only the nearest neighbours are listed, so longer bonds may be left out.", "A shallow level's depth isn't the hybrid's own, since the model takes its mass and permittivity from the study in r²SCAN.", "The remaining notes are on the crystal's structure and ground state.", "The ground state's two gaps alone don't show whether spin–orbit coupling has inverted the bands.", "With spin–orbit coupling a gap in r²SCAN+rVV10 is usually too narrow, unless the bands are inverted, so it needn't be nearer the real one than the gap without."], "caution": "Some of these results are doubtful; see the notes after them.", "structure": {"cell": {"a": 4.388, "c": 42.991}, "sites": [["Cd", "3a", 0, 0, 0], ["Cd", "3a", 0, 0, 0.2419], ["Cd", "3a", 0, 0, 0.4943], ["Cd", "3a", 0, 0, 0.747], ["Te", "3a", 0, 0, 0.3074], ["Se", "3a", 0, 0, 0.0612], ["Se", "3a", 0, 0, 0.5559], ["Se", "3a", 0, 0, 0.8085]], "relaxed_in": "r²SCAN+rVV10", "starting_structure": "a calculated one from the Alexandria database"}, "values": {"host_band_gap_eV": 1.31, "stable_charges": [0, -1], "transition_levels": [{"charges": "0/-1", "above_valence_band_eV": 0.09, "below_conduction_band_eV": 1.23, "kind": "shallow acceptor"}]}, "ground_state": {"method": "r²SCAN+rVV10", "program": "our DFT code", "energy_above_hull_meV_per_atom": 14, "magnetic_order": "none"}, "notes_on_the_results": {"notes": ["Charges from +1 to −1 were calculated, in a supercell of 56 atoms whose images lie 11.6 Å apart. There, at one mean-value k-point, away from Γ, VASP relaxed ten defect structures with PBEsol, and then, with r²SCAN+rVV10, the best at each charge that the defect held. A relaxation stops, often at its first step in the second functional, once it is predicted to gain under 4 meV more in the first or 8 meV in the second, and that gain is counted. One that runs out of steps may have up to 50 meV left. The size correction (after Kumagai and Oba) uses a static permittivity of 9.8 to 10.0 by axis, from our DFT code's perturbation theory with r²SCAN. That functional gives this crystal a direct gap of only 0.53 eV, so the permittivity is a rough one, from a coarse k-mesh that avoids the points of high symmetry. Of three sites it is on the one that is lowest at a charge of −1, by 0.02 and 0.16 eV in PBEsol. Its other charges were started only there, and on another site its levels may differ. Of the four sites that Cd has, only three were calculated.", "VASP then ran DD-RSH-CAM on two of the defect's structures and on the perfect cell, with the atoms held. Those are the states that were stable in r²SCAN or might become so, and the hybrid hasn't tested any other charge. The valence-band top is the perfect cell's highest level, moved by r²SCAN's step from its k-point to the true top, and the gap of 1.3 eV is DD-RSH-CAM's by our DFT code. These values leave out spin–orbit coupling, which narrows the ground state's gap by 0.26 eV. DD-RSH-CAM's share of exact exchange falls from 100% at short range to 14% at long range, which is the inverse of the crystal's electronic permittivity, and is half way between at 0.4 Å.", "As the Fermi level rises through the gap, the defect's charge goes from 0 to −1. (0/−1) is shallow: no deeper state of its hole was found, and a hydrogen-like model with a calculated band mass of 0.62 free-electron masses binds it by roughly 0.085 eV. No positive state was found to be stable in the gap.", "Counting from the valence-band top, the study from r²SCAN+rVV10's energies, in HSE06's gap of 0.9 eV, has (0/−1) shallow, about 0.085 eV from the valence-band top by a hydrogen-like model.", "At a charge of −1, it has 4 Se at 2.55 to 2.59 Å, where Cd had 4 Se at 2.66 Å.", "In DD-RSH-CAM some of the charge is in a band at a charge of 0, so that state is left out.", "These further numbers aren't settled. A state at a charge of 0 isn't counted, since some of the charge is in a band. If it is counted, then by DD-RSH-CAM's own states, at 0 and −1, (0/−1) lies 0.28 eV above the valence-band top. The energy of so spread a hole depends on the cell. At its one k-point, the perfect crystal's highest filled level lies 0.17 eV below the valence-band top, and the hole gains up to 0.22 eV by exchange with itself.", "The remaining notes are on the crystal's structure and ground state.", "Another structure of this formula, one from the Materials Project in space group Pmm2, lies 6 meV per atom below the crystal.", "In r²SCAN+rVV10, a gap as narrow as this crystal's is often half the real one, or less."]}, "run_times": {"this_property": ["Our DFT code, r²SCAN DFPT permittivity and Born charges with their ground state (8 atoms, 196 k-points, further k-points of its own for the field's response): 56 s on 16 vCPUs (AMD EPYC).", "Our DFT code, RPA@r²SCAN dielectric matrix at one q-point with its ground state (8 atoms, 4 k-points, 997 empty bands, 150 eV screening cutoff): 18 s on 16 vCPUs (AMD EPYC).", "Our DFT code, DD-RSH-CAM single point (8 atoms, 100 k-points): 80 min on 16 vCPUs (AMD EPYC).", "Our DFT code, r²SCAN single point, 2 runs (8 atoms): 10 s (49 k-points) and 12 s (196 k-points) on 4 vCPUs (AMD EPYC).", "Our DFT code, r²SCAN single point with band energies, 3 runs (8 atoms): from 11 s (100 k-points, bands at 4 k-points) to 22 s (98 k-points, bands at 59 k-points) on 4 vCPUs (AMD EPYC), summing to 45 s.", "Our DFT code, HSE06 single point (8 atoms, 100 k-points): 40 min on 16 vCPUs (AMD EPYC).", "Our DFT code, r²SCAN DFPT permittivity and Born charges with their ground state (8 atoms, 49 k-points): 7.3 min on 4 vCPUs (AMD EPYC).", "Our DFT code, r²SCAN DFPT Γ-point phonons with their ground state (8 atoms, 49 k-points): 9.7 min on 16 vCPUs (AMD EPYC).", "pydefect, finite-size charge corrections, 10 runs: 2 to 4 s each on 4 vCPUs, summing to 29 s.", "Its runs, timed or not, include those on the perfect crystal, and the semilocal search for the defect's structures."]}}